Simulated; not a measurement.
{"formula": "LaVFe11", "space_group": "Imm2", "property": "plasma frequency and Fermi velocity", "method": {"name": "r²SCAN", "program": "The DFT code and BoltzTraP2 26.3.1", "known_error": "In our tests on 28 metals, its plasma frequencies missed the measured ones by 13% in the median and were mostly too high, most of all in the magnets Fe and FeSn, at 1.7 and 2.6 times the measured."}, "notes": ["BoltzTraP2 interpolated the bands from 612 irreducible k-points. The sums over the Fermi surface are at 300 K, without spin–orbit coupling. The plasma frequency is Drude's, unscreened. All electrons are taken to have one mean free path λ, which isn't calculated. Correlations that make electrons heavier are left out.", "These are the figures of the magnetic order that is given, and can change much with that order.", "The remaining notes are on the crystal's structure and ground state.", "r²SCAN puts the magnetic metals Cr, Fe and Co too low in energy beside many of their compounds, so one that has been made can seem unstable, most of all where that element is among its competing phases.", "r²SCAN can give a metal moments that are too large, or that the real one lacks, and can choose the wrong order."], "structure": {"cell": {"a": 4.787, "b": 8.645, "c": 8.661}, "sites": [["La", "2a", 0, 0, 0], ["V", "2a", 0, 0, 0.3704], ["Fe", "2a", 0, 0, 0.6431], ["Fe", "2b", 0, 0.5, 0.2654], ["Fe", "2b", 0, 0.5, 0.7432], ["Fe", "4d", 0, 0.2746, 0.5071], ["Fe", "4d", 0, 0.3583, 0.0071], ["Fe", "8e", 0.2483, 0.2486, 0.7546]], "relaxed_in": "r²SCAN", "starting_structure": "a guess, made by putting other elements into another crystal's structure, and relaxing or resizing it with learned potentials"}, "values": {"plasma_frequency_eV": 2.88, "rms_fermi_velocity_1e5_m_per_s": 2.93, "resistivity_times_mean_free_path_1e-16_ohm_m2": 21.8, "lowest_plasma_frequency_eV": 2.64, "highest_plasma_frequency_eV": 3.14, "resistivity_times_mean_free_path_along_best_axis_1e-16_ohm_m2": 19.4, "resistivity_times_mean_free_path_along_worst_axis_1e-16_ohm_m2": 24.9, "spin_polarisation_of_current_percent": 57}, "ground_state": {"method": "r²SCAN", "program": "dft", "energy_above_hull_meV_per_atom": 83, "magnetic_order": "ferrimagnetic"}, "notes_on_the_results": {"notes": ["The plasma frequency is 3.14 eV along a, 2.82 along c and 2.64 along b, with a root mean square of 2.88.", "The resistivity times λ is 19.4 × 10⁻¹⁶ Ω m² along a, 21.7 along c and 24.9 along b, with a harmonic mean of 21.8.", "The mean plasma frequency is 2.55 eV for the majority spin and 1.33 eV for the minority spin, which add in squares. In these sums the two spins have 0.14 and 0.36 states per eV and atom, with root-mean-square velocities of 4.89 and 1.60 × 10⁵ m/s. With one relaxation time, the current's spin polarisation is 57%, in favour of the majority spin."]}, "run_times": {"this_property": ["r²SCAN single point with band energies, 6 runs (13 atoms, 540 k-points, spin-polarised): from 47 s (bands at 89 k-points) to 1.8 min (bands at 320 k-points) on 16 vCPUs (AMD EPYC), summing to 7.2 min.", "BoltzTraP2, band interpolation and Boltzmann transport, 3 runs (13 atoms, 14 bands): from 6 s (200 irreducible k-points) to 8 s (612 irreducible k-points) on 4 vCPUs (Intel Xeon), summing to 21 s.", "Together these used 1.9 vCPU-hours."]}}